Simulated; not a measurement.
{"formula": "Mg2Al17", "space_group": "R-3m", "property": "Bader charges", "method": {"name": "r²SCAN, with Bader's analysis of the density", "program": "our DFT code", "known_error": "In our tests on over 100 crystals, our DFT code's and VASP's mean charges of an element differed by 0.01 e in the median, and by about 0.3 e at most, in perchlorates, where our DFT code's match a calculation with all the electrons."}, "notes": ["Sites are numbered by element in the order of the structure's list, and are given only where an element's atoms differ by 0.05 e or more.", "A Bader charge is not an oxidation state: in a salt it's usually smaller, and in an alloy it also counts how the atoms share the space.", "Our own script averages the atoms' charges, and gives any maximum of the density on a bond between two like atoms of a non-metal or metalloid to those atoms.", "Electrons between the atoms, as in an electride, count as an atom's unless the density has a maximum there."], "structure": {"cell": {"a": 9.187, "c": 13.876}, "sites": [["Mg", "6c", 0, 0, 0.3782], ["Al", "6c", 0, 0, 0.0973], ["Al", "9d", 0.5, 0, 0.5], ["Al", "18f", 0.3108, 0, 0], ["Al", "18h", 0.1662, 0.8338, 0.4898]], "relaxed_in": "r²SCAN", "starting_structure": "a calculated one from the Alexandria database"}, "values": {"mean_charges_e": {"Mg": 1.5, "Al": -0.18}, "charges_of_unlike_sites_e": {"Al1": 0.17, "Al2": -0.21, "Al3": -0.13, "Al4": -0.32}, "mean_basin_volumes_Å3": {"Mg": 8.3, "Al": 18.9}}, "ground_state": {"method": "r²SCAN", "program": "our DFT code", "energy_above_hull_meV_per_atom": 104, "magnetic_order": "none"}, "run_times": {"this_property": ["Our DFT code, r²SCAN single point with Bader charges (19 atoms, 7×7×7 k-mesh): 18 s on 16 vCPUs (Intel Xeon)."]}}